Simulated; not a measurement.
{"formula": "K2ReN3", "space_group": "Cmcm", "property": "Bader charges", "method": {"name": "r²SCAN, with Bader's analysis of the density", "program": "our DFT code", "known_error": "In our tests on over 100 crystals, our DFT code's and VASP's mean charges of an element differed by 0.01 e in the median, and by about 0.3 e at most, in perchlorates, where our DFT code's match a calculation with all the electrons."}, "notes": ["Sites are numbered by element in the order of the structure's list, and are given only where an element's atoms differ by 0.05 e or more.", "A Bader charge is not an oxidation state: in a salt it's usually smaller, and in an alloy it also counts how the atoms share the space.", "Our own script averages the atoms' charges, and gives any maximum of the density on a bond between two like atoms of a non-metal or metalloid to those atoms.", "The values leave out spin–orbit coupling."], "caution": "The crystal's structure or ground state is in some doubt; see the notes after the results.", "structure": {"cell": {"a": 11.856, "b": 6.852, "c": 6.022}, "sites": [["K", "8g", 0.1533, 0.2965, 0.25], ["Re", "4c", 0, 0.8384, 0.25], ["N", "4a", 0, 0, 0], ["N", "8g", 0.1212, 0.6917, 0.25]], "relaxed_in": "r²SCAN", "starting_structure": "a calculated one from the Alexandria database"}, "values": {"mean_charges_e": {"K": 0.84, "Re": 2.26, "N": -1.31}, "charges_of_unlike_sites_e": {"N1": -1.41, "N2": -1.26}, "mean_basin_volumes_Å3": {"K": 21.7, "Re": 14.0, "N": 21.2}}, "ground_state": {"method": "r²SCAN", "program": "our DFT code", "energy_above_hull_meV_per_atom": 48, "magnetic_order": "none"}, "notes_on_the_results": {"notes": ["The remaining notes are on the crystal's structure and ground state.", "The crystal's relaxation began in space group Cmc2_1 with 12 atoms in the primitive cell, and ended within 0.03 Å of the higher symmetry of space group Cmcm.", "The crystal lies 48 meV per atom above another structure of this formula, one built by analogy with a form of Ba₂ReN₃, in space group Cmce.", "At its size, the gap in r²SCAN is typically 20 to 40% too narrow, by our tests, and can be under half the real one."]}, "run_times": {"this_property": ["Our DFT code, r²SCAN single point with Bader charges (12 atoms, 160 k-points): 15 s on 4 vCPUs (AMD EPYC)."]}}